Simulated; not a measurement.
{"formula": "YAsO3", "space_group": "P2_1/m", "property": "elastic stiffness", "method": {"name": "r²SCAN, from the stresses under strains of about 1% with the atoms relaxed, at 0 K", "program": "dft", "known_error": "In our tests of r²SCAN on semiconductors and insulators without moments, the bulk modulus was typically 6% from the measured one (167 crystals), and the shear modulus 4%, mostly too high (57)."}, "notes": ["The constants are the independent ones, in Voigt's notation, with x along a and y in the plane of a and b.", "The remaining notes are on the crystal's structure and ground state.", "The gap in r²SCAN is typically 20 to 30% too narrow, by our tests."], "caution": "The crystal's structure or ground state is in some doubt; see the notes after the results.", "values": {"bulk_modulus_GPa": null, "shear_modulus_GPa": null, "young_modulus_GPa": null, "poisson_ratio": null, "elastically_stable": false, "elastic_constants_GPa": {"C11": 203, "C12": 46.0, "C13": 89.3, "C22": 198, "C23": 64.8, "C33": 225, "C44": -27.9, "C55": 66.5, "C66": 34.3, "C15": 3.6, "C25": 5.2, "C35": 16.8, "C46": 56.3}, "density_g_per_cm3": 5.6}, "structure": {"cell": {"a": 4.275, "b": 5.182, "c": 5.86, "beta": 104.65}, "sites": [["Y", "2e", 0.1555, 0.25, 0.3032], ["As", "2e", 0.4148, 0.25, 0.861], ["O", "2e", 0.8343, 0.25, 0.8896], ["O", "4f", 0.2989, 0.5003, 0.652]], "relaxed_in": "r²SCAN", "starting_structure": "a guess, made by putting other elements into another crystal's structure, and relaxing or resizing it with learned potentials"}, "ground_state": {"method": "r²SCAN", "program": "dft", "energy_above_hull_meV_per_atom": 88, "magnetic_order": "none"}, "notes_on_the_results": {"notes": ["The crystal is mechanically unstable, and has no moduli: a strain in the proportions ε₄ = 1, ε₆ = −0.6 lowers its energy.", "The remaining notes are on the crystal's structure and ground state.", "Another structure of this formula, one from Alexandria in space group R3m, lies 10 meV per atom below the crystal."]}, "run_times": {"this_property": ["r²SCAN relaxation in a fixed cell for the elastic constants, 9 runs (10 atoms, 144 k-points): from 8 s (1 step) to 26 s (6 steps) on 16 vCPUs (Intel Xeon), summing to 2.3 min."]}}